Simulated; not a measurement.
{"formula": "Ca2Cu(PO4)2", "space_group": "P-1", "property": "magnetic ground state among collinear orders", "method": {"name": "r²SCAN", "program": "dft", "known_error": "On insulators without a U in our tests, it told rightly whether a magnet has a net moment or is an antiferromagnet in 124 of 135, missed measured ordered moments by 0.4 μB on average, and gave an order to 9 of 22 that really have none. Its competing phases and elements may have used any of our builds. Put on one zero, their energies agreed within 0.13 meV per atom in nine of ten, but about one magnetic run in fifty ended in another state."}, "notes": ["The moments are spins alone, and a site's is that within a sphere whose radius is about 0.4 of its atom's shortest bond.", "A label such as O2 counts that element's sites, in the structure's order."], "caution": "Some of these results are doubtful; see the notes after them.", "values": {"magnetic_order": "ferromagnetic", "kind_of_order_is_decided_in_this_method": false, "net_moment_μB_per_formula_unit": 1.0, "magnetisation_T": 0.069, "site_moments_μB": {"Cu": 0.7, "O2": 0.06, "O3": 0.06}, "list_of_orders": [{"order": "spins opposed in none of the Cu–Cu pairs at 4.74 Å, none at 5.74 Å and all at 6.65 Å", "energy_meV_per_magnetic_atom": 0.0}, {"order": "spins opposed in none of the Cu–Cu pairs at 4.74 Å, all at 5.74 Å and none at 6.65 Å", "energy_meV_per_magnetic_atom": 0.0}, {"order": "parallel spins", "energy_meV_per_magnetic_atom": 0}, {"order": "spins opposed in none of the Cu–Cu pairs at 4.74 Å, all at 5.74 Å and all at 6.65 Å", "energy_meV_per_magnetic_atom": 0.0}, {"order": "spins opposed in all of the Cu–Cu pairs at 4.74 Å, none at 5.74 Å and none at 6.65 Å", "energy_meV_per_magnetic_atom": 0.5}]}, "structure": {"cell": {"a": 4.738, "b": 5.74, "c": 6.654, "alpha": 78.03, "beta": 87.63, "gamma": 72.13}, "sites": [["Ca", "2i", 0.3044, 0.313, 0.3262], ["Cu", "1a", 0, 0, 0], ["P", "2i", 0.3771, 0.2833, 0.7952], ["O", "2i", 0.2288, 0.5449, 0.663], ["O", "2i", 0.2211, 0.2331, 1.0013], ["O", "2i", 0.3044, 0.7195, 0.1559], ["O", "2i", 0.3737, 0.0881, 0.6704]], "relaxed_in": "r²SCAN", "starting_structure": "a calculated one from the Open Quantum Materials Database"}, "ground_state": {"method": "r²SCAN", "program": "dft", "energy_above_hull_meV_per_atom": 0}, "notes_on_the_results": {"notes": ["By their coarse meshes of k-points, the list's energies can be several meV off.", "The lowest orders that were compared lie within 1 meV per magnetic atom of each other, so in this method the crystal would order only below about 10 K, if at all, unless other pairs of spins couple more strongly.", "The magnetic order is undecided, since the lowest states are too close to rank with confidence. One of them has opposed spins and no net moment, and the values are for another.", "This is the lowest state found from nine collinear starts. The list's distances and energies, per Cu, are from rougher runs with fewer k-points, on the structure relaxed from parallel spins. With the full k-points, and relaxed only where that promised a gain, the best other state lies within 0.1 meV per Cu of it. In the rougher runs, an opposed order at +0.6 meV per Cu has a gap in r²SCAN that is 0.08 eV wider than parallel spins'. The list leaves out further states, from +0.5 up.", "Without a U, the gap in r²SCAN of a compound with moments on an open d shell can be several times too narrow."]}}